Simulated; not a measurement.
{"formula": "LaIr3Ge2", "space_group": "P6/mmm", "property": "electron–phonon coupling and superconductivity", "method": {"name": "An attempt at harmonic phonons and their coupling to the electrons by linear response in r²SCAN, without spin–orbit coupling, and then at the isotropic Eliashberg equations, with an assumed μ* of 0.13, the conventional value (arXiv:cond-mat/9604124), which we take at the phonons' root mean square energy", "program": "dft", "known_error": "In our tests, several metals that have been made had an imaginary phonon in PBEsol, and of the 48 that didn't, three had one in r²SCAN."}, "notes": ["The DFT code relaxed the crystal again in r²SCAN, where its volume is the same. Linear response gave its harmonic phonons and their coupling to the electrons, on a mesh that stands for a supercell 17 Å wide. The electrons' smearing of 0.4 eV, with which the phonons were calculated, can hide a weak charge-density wave. For the sums over the Fermi surface, the phonons and their coupling were interpolated onto a much denser mesh.", "Spin–orbit coupling is left out, which may matter with Ir."], "caution": "Some of these results are doubtful; see the notes after them.", "structure": {"cell": {"a": 5.685, "c": 3.794}, "sites": [["La", "1a", 0, 0, 0], ["Ir", "3g", 0.5, 0, 0.5], ["Ge", "2c", "1/3", "2/3", 0]], "relaxed_in": "r²SCAN", "starting_structure": "a calculated one from the Materials Project"}, "values": {"electron_phonon_coupling_lambda": null, "superconducting_temperature_K": null}, "ground_state": {"method": "r²SCAN", "program": "dft", "energy_above_hull_meV_per_atom": 9, "magnetic_order": "none"}, "notes_on_the_results": {"notes": ["No value is given. Its phonons are real at the calculated wavevectors but come out imaginary between them, as they do in a crystal that is nearly unstable, or on a mesh that is too coarse. There were 3 runs, in which the phonons' mesh, the k-points and the Fermi surface's mesh stood for supercells of the following widths. At 11, 34 and 91 Å, some phonons came out imaginary between the calculated wavevectors, and λ was 0.43. At 15, 30 and 121 Å, a calculated phonon was imaginary, at 1.5i meV. At 17, 34 and 102 Å, some phonons came out imaginary between the calculated wavevectors, and λ was 0.45. No larger mesh was tried, by our limits on a calculation's memory and time.", "The run's numbers follow all the same. They may be far off.", "Coupling: λ = 0.45, with 0.25 states per eV per atom at r²SCAN's Fermi level. The phonons that couple have a logarithmic mean of 8.6 meV and a root mean square of 12.8 meV, so λ⟨ω²⟩ = 74 meV². That product goes inversely as the mass of the atoms that move, so it weighs light atoms most, and compares the strength of scattering only between crystals of like masses. The highest phonon is 36.8 meV.", "Phonons under 8.4 meV give half of λ. By wavevector, the 31% of the zone that couples most strongly gives half. The three lowest of the 18 branches give 53%. By the atoms that move, La gives 0.07, Ir gives 0.27 and Ge gives 0.11.", "Transition: the isotropic Eliashberg equations give 0.35 K with an assumed repulsion of μ* = 0.13 at the phonons' root mean square energy, 0.67 K with 0.10 and 0.16 K with 0.16. McMillan's formula gives 0.43 K, and Allen and Dynes's 0.43 K.", "The anisotropic equations, which let the gap vary over the Fermi surface as it can in a clean crystal, and follow the density of states away from the Fermi level, give 1.1 K. At a quarter of that temperature, the middle 90% of the states at the Fermi level have gaps of 0.01 to 0.23 meV, a spread of 199% of their mean.", "The coupling makes the electrons 1 + λ = 1.45 times as heavy, and with that their heat capacity over the temperature is γ = 5.14 mJ/(mol K²) per formula unit. The bands alone give a plasma energy of E = 5.0 eV and a Fermi speed of v = 0.82 × 10⁶ m/s, in the mean over directions. Without defects, the London penetration depth is then ħc√(1 + λ)/E = 48 nm. Mitrović's fit gives a superconducting gap of Δ = 0.0532 meV for the isotropic transition, and so a coherence length of ħv/(πΔ(1 + λ)) = 2210 nm.", "With an eighth of the points on the mesh for the Fermi surface, λ comes out 4% higher, and the transition 0.1 K higher. The full mesh's density of states is within 3% of the converged one. These numbers are from the run at 17, 34 and 102 Å. At q = (0.5, 0, 0.5) in the reciprocal axes of the cell that is given, where a distortion would double the primitive cell, the phonons are merely interpolated, so an instability there could be missed. The usual correction of the interpolated phonons, from a finer mesh of k-points, couldn't be had, so they are interpolated plainly, which can put λ a fifth or more off."]}, "run_times": {"this_property": ["r²SCAN single point, 2 runs (6 atoms): 4 s (96 k-points) and 12 s (1,053 k-points) on 4 vCPUs (AMD EPYC).", "r²SCAN relaxation (6 atoms, 490 k-points, 3 steps): 11 s on 4 vCPUs (AMD EPYC).", "r²SCAN DFPT electron–phonon coupling with its ground state, Boltzmann resistivity and Eliashberg equations (6 atoms, 324 k-points, 12-point q-mesh, 6,144-point fine k- and q-mesh): 31 min on 16 vCPUs (AMD EPYC).", "r²SCAN DFPT electron–phonon coupling with its ground state, Boltzmann resistivity and Eliashberg equations (6 atoms, 360 k-points, 45-point q-mesh, 9,720-point fine k- and q-mesh): 68 min on 60 vCPUs (Intel Xeon).", "r²SCAN DFPT electron–phonon coupling with its ground state, Boltzmann resistivity and Eliashberg equations, stopped early after an imaginary phonon (6 atoms, 288 k-points, 36-point q-mesh): 23 min on 60 vCPUs (Intel Xeon).", "Together these used 100 vCPU-hours."]}}